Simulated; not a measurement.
{"formula": "RbGaSn", "space_group": "P6_3/mmc", "property": "spin–orbit splittings at the band edges", "method": {"name": "r²SCAN with spin–orbit coupling", "program": "dft", "known_error": "In our tests on 11 semiconductors with no atom heavier than tellurium, r²SCAN's split-off energies were typically 5% under the measured ones (in Carrier and Wei, arXiv:cond-mat/0403409), while its gaps are usually too narrow, and its spin splittings have had only one test against measurement (Sakano et al., arXiv:1205.3005)."}, "notes": ["The bands, and so the gap, were made self-consistent with spin–orbit coupling, with no atom moved."], "caution": "The crystal's structure or ground state is in some doubt; see the notes after the results.", "structure": {"cell": {"a": 4.562, "c": 11.775}, "sites": [["Rb", "2a", 0, 0, 0], ["Ga", "2c", "1/3", "2/3", 0.25], ["Sn", "2d", "1/3", "2/3", 0.75]], "relaxed_in": "r²SCAN", "starting_structure": "a calculated one from the Alexandria database"}, "values": {"r²SCAN_gap_without_the_coupling_eV": 0.08, "r²SCAN_gap_with_the_coupling_eV": 0.0}, "ground_state": {"method": "r²SCAN", "program": "dft", "energy_above_hull_meV_per_atom": 10, "magnetic_order": "none"}, "notes_on_the_results": {"notes": ["With the coupling any gap is under 0.05 eV in this functional, so there are no band edges to tell of.", "HSE06 with the coupling keeps a gap, of 0.25 eV.", "The remaining notes are on the crystal's structure and ground state.", "In r²SCAN, a gap as narrow as this crystal's is often half the real one, or less."]}, "run_times": {"this_property": ["r²SCAN+SOC single point with band energies (6 atoms, 192 k-points, with a search for the band edges over many further k-points): 5 s on 16 vCPUs (AMD EPYC)."]}}